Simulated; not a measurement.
{"what": "The least recoil energy that knocks HCl off a surface, as in sputtering and in the ion step of plasma atomic layer etching", "surface": "hydroxylated monoclinic HfO₂(001), with 7.6 bridging OH per nm², then modified (added HCl: 8 in the cell, or 7.6 per nm²)", "kick": "It's given to the group HCl, led by its Cl, along the outward normal.", "series": "Other records change the material, its ending, the modifier, its coverage, the kicked atoms or the angle.", "method": "Born–Oppenheimer molecular dynamics in plane-wave PAW DFT, with r²SCAN in VASP, a cutoff of 400 eV and no dipole correction. It has Γ alone, Gaussian smearing of 0.08 eV, whose free energy it follows, and the PAW files Cl, H, Hf_pv and O.", "search": "The kicked atoms are given one common velocity, and the rest start still, at 0 K. Velocity Verlet moves them on VASP's forces, with no thermostat and a time step that keeps each move under about 0.1 Å. As bonds stretch, the electrons are solved again from spin-polarised starts, and a lower state is taken. A trial near the threshold then goes back to about where that state became the lower. The energy that it still gains is added to the outward motion of the kicked atoms and their ligands. A trial ends once the leading atom has turned back, or has come clear, with whatever it carries, by 2.5 Å more than the covalent radii's sum and at least 4 Å, or by 0.8 Å less once it's over the whole slab and pulled by under 0.2 eV/Å. One that does neither in 1.6 ps or 700 steps, or that nears the slab's next image, counts as not leaving. One that is clear counts as leaving if it has energy to spare. That is its kinetic energy along the normal, less the binding that remains and the numerical drift of the total energy, of which a hot molecule, or one with atoms that weren't kicked, is charged only its rise's share. The binding comes from the slab and the fragment calculated apart, each neutral and as it stands. Kicks are tried until one that takes it off and one that doesn't lie within 6%. That assumes that a stronger kick never does less, which can fail where the atom runs into others or can take them with it. Where that seemed likely, a weaker kick was tried too.", "limits": "This is one site and one direction, and counts only the first flight. What leaves is taken to be neutral, and the electrons stay in their lowest state that was found. Their total spin is free to change, which a real flight may be too quick for, and would then cost more. There are no vibrations, which would spread the threshold, and no spin–orbit coupling, which would lower it for a heavy open-shell atom. It isn't the ion energy at which sputtering begins, since an ion passes on only part of its energy, and that has to be turned outwards.", "check_against_measurements": "Three thresholds in r²SCAN were checked against electron-beam damage. A threshold's largest part is the energy to free an atom, which was checked by 24 elements' cohesive energies, without zero-point or spin–orbit terms. In r²SCAN those are a mean of 0.36 eV (6%) off, and the differences between elements 0.51 eV (25%), of which 94% have the right sign. The three thresholds meet the marks that were set beforehand, and those differences miss theirs, of 20%. Neither check has a surface of this sort, so it's unchecked.", "slab": "Hf₃₂Cl₈H₂₄O₇₂, over 106 Å². The slab was cut from the bulk crystal, with 4 trilayers, of which the lowest is held. Water was split on it, at places that were sought with the learned potential PET-MAD and ranked in r²SCAN+rVV10. Its back has the same ending, which is held too. The modified layer is the lowest, in r²SCAN+rVV10 in our DFT code, of those that learned potentials proposed after 17,701 trial structures. A plasma leaves a layer that is less ordered, and often thicker. Its lattice is r²SCAN+rVV10's, from our DFT code. Its free atoms were relaxed in r²SCAN in VASP, to a largest force of 0.04 eV/Å.", "threshold_in_r²SCAN": {"eV": 0.357, "between_eV": [0.3435, 0.3624], "found": "where the spare energy vanishes, by interpolation", "the_Cl_leaves_just_above_it_as": "HCl", "ratio_to_the_frozen_removal_energy": 0.9}, "the_kicked_atoms": {"about": "In r²SCAN, before the kick. Bonds are judged by distance, up to 1.25 times the covalent radii's sum, but none is counted between a compound's cations, and only one for an H on a non-metal. Bader's charges scatter by about 0.1 e between like atoms.", "kicked_mass_Da": 36.5, "depth_of_the_Cl_under_the_highest_atom_Å": 0.0, "bonds_to_the_rest_Å": "none", "bonds_within_the_group_Å": {"Cl–H": [1.31]}, "nearest_contact": "H–Cl, at 2.12 Å. With no bond by that rule, it may still be held by its charge or by hydrogen bonds.", "Bader_charges_e": {"the_kicked_Cl": -0.42, "the_whole_group": -0.01}, "the_slab's_gap_on_these_k_points_eV": 4.43}, "frozen_removal_energy": {"about": "The energy to take the kicked atoms far away with every atom frozen, theirs and the slab's, as single points on the r²SCAN structure. The slab and the free atoms are each neutral, and each the lowest that a few starting spins led to. The other methods start from r²SCAN's electronic states, and only rVV10 has long-range dispersion. Nothing relaxes, so it's more than a desorption energy.", "eV": {"r²SCAN": 0.4, "r²SCAN+rVV10": 0.54, "PBEsol": 0.43, "RPBE": 0.1, "HSE06": 0.29}, "the_methods": "agree that it costs energy", "spread_eV": 0.44, "spread_%_of_r²SCAN's": 110.0, "moments_in_r²SCAN_μB": {"free HCl": 0, "the slab that is left": 0.0}}, "trials_in_r²SCAN": [{"kick_eV": 0.3435, "outcome": "HCl comes clear, but would fall back", "after_fs": 192, "steps_calculated": 128, "highest_rise_of_the_group's_centre_Å": 1.81, "kinetic_energy_along_the_normal_eV": 0.07, "binding_that_remains_eV": 0.09, "spare_eV": -0.01, "drift_of_the_total_energy_%_of_the_kick": -1.4}, {"kick_eV": 0.3624, "outcome": "HCl leaves", "after_fs": 177, "steps_calculated": 118, "highest_rise_of_the_group's_centre_Å": 1.78, "kinetic_energy_along_the_normal_eV": 0.09, "binding_that_remains_eV": 0.09, "spare_eV": 0.01, "drift_of_the_total_energy_%_of_the_kick": -1.2}, {"kick_eV": 0.5152, "outcome": "HCl leaves", "after_fs": 121, "steps_calculated": 81, "highest_rise_of_the_group's_centre_Å": 1.68, "kinetic_energy_along_the_normal_eV": 0.25, "binding_that_remains_eV": 0.09, "spare_eV": 0.16, "drift_of_the_total_energy_%_of_the_kick": -0.3}, {"kick_eV": 0.8586, "outcome": "HCl leaves", "after_fs": 85, "steps_calculated": 57, "highest_rise_of_the_group's_centre_Å": 1.66, "kinetic_energy_along_the_normal_eV": 0.6, "binding_that_remains_eV": 0.1, "spare_eV": 0.5, "drift_of_the_total_energy_%_of_the_kick": 0.4}], "the_slowest_flight_that_left": {"about": "In r²SCAN, after the kick of 0.3624 eV. The rise, the kinetic energy and the pull are along the normal, for the centre of mass of the kicked atoms with any ligands that hung on them, less any that have broken away. Their moment is that within the PAW spheres, which hold only part of it.", "columns": ["fs", "rise_Å", "kinetic_energy_eV", "the_cell's_potential_energy_eV", "pull_back_eV_per_Å", "moment_μB"], "rows": [[38.8, 0.51, 0.28, 0.07, 0.2, 0.0], [83.8, 1.01, 0.19, 0.16, 0.17, 0.0], [139.3, 1.5, 0.12, 0.22, 0.11, 0.0]], "hardest_pull_eV_per_Å": 0.21, "at_a_rise_of_Å": 0.53, "as_HCl_comes_clear": {"angle_from_the_normal_deg": 19, "kinetic_energy_of_its_sideways_motion_eV": 0.01, "kinetic_energy_of_its_rotation_and_vibration_eV": 0.0, "kinetic_energy_of_the_slab_eV": 0.02, "largest_move_of_an_atom_of_the_slab_Å": 0.18}}, "tests_of_the_method": {"The frozen removal energy in r²SCAN on a shifted 2×2 mesh": {"eV": 0.4, "difference_eV": 0.0, "difference_%": -0.3}}, "structure": {"about": "In Å, with atoms counted from 0.", "cell": [[10.179, 0.0, 0.0], [0.0, 10.368, 0.0], [0.0, 0.0, 27.8]], "symbols": ["H", "H", "H", "H", "O", "O", "O", "O", "H", "H", "H", "H", "O", "O", "O", "O", "O", "O", "O", "O", "Hf", "Hf", "Hf", "Hf", "Hf", "Hf", "Hf", "Hf", "O", "O", "O", "O", "O", "O", "O", "O", "O", "O", "O", "O", "Hf", "Hf", "Hf", "Hf", "O", "O", "O", "O", "O", "O", "O", "O", "Hf", "Hf", "Hf", "Hf", "O", "O", "O", "O", "O", "O", "O", "O", "Hf", "Hf", "Hf", "O", "O", "H", "O", "Cl", "H", "O", "O", "O", "O", "Hf", "Hf", "Hf", "Hf", "O", "O", "O", "O", "O", "O", "O", "O", "Hf", "Hf", "Hf", "Hf", "O", "O", "O", "O", "O", "O", "O", "O", "Hf", "Hf", "Hf", "O", "O", "O", "H", "H", "Hf", "O", "Cl", "H", "H", "H", "Cl", "H", "O", "H", "O", "H", "Hf", "O", "O", "Cl", "H", "Cl", "H", "O", "H", "Cl", "H", "Cl", "H", "Cl", "H"], "positions": [[8.379, 7.145, 2.0], [3.289, 7.146, 2.0], [3.292, 1.962, 2.0], [8.381, 1.962, 2.001], [8.919, 6.507, 2.472], [3.829, 6.508, 2.472], [8.92, 1.324, 2.473], [3.831, 1.323, 2.473], [0.564, 5.377, 2.64], [0.565, 0.193, 2.641], [5.654, 0.192, 2.641], [5.653, 5.374, 2.643], [9.429, 9.07, 2.774], [4.34, 9.07, 2.774], [9.429, 3.885, 2.775], [4.339, 3.886, 2.775], [1.187, 5.975, 3.099], [6.277, 0.791, 3.099], [1.188, 0.791, 3.1], [6.276, 5.973, 3.1], [2.993, 4.966, 3.691], [8.083, 4.966, 3.691], [2.994, 10.15, 3.691], [8.083, 10.15, 3.691], [10.158, 7.59, 3.924], [5.069, 7.59, 3.924], [10.158, 2.406, 3.924], [5.069, 2.406, 3.925], [1.733, 8.621, 4.218], [6.823, 8.621, 4.218], [6.823, 3.437, 4.218], [1.733, 3.438, 4.218], [3.592, 6.409, 5.028], [8.681, 6.409, 5.028], [3.591, 1.225, 5.029], [8.681, 1.225, 5.029], [4.033, 9.073, 5.299], [4.033, 3.888, 5.298], [0.807, 6.844, 5.841], [5.897, 6.842, 5.837], [7.552, 7.959, 6.185], [2.462, 7.96, 6.186], [4.709, 5.393, 6.642], [9.8, 5.393, 6.646], [6.409, 4.287, 6.9], [6.409, 9.47, 6.9], [8.215, 6.509, 7.609], [3.125, 6.509, 7.609], [3.621, 9.016, 7.844], [8.71, 9.013, 7.845], [0.346, 6.043, 8.527], [5.441, 6.051, 8.514], [2.072, 10.136, 8.789], [2.075, 4.955, 8.793], [9.358, 7.559, 9.246], [4.271, 7.559, 9.242], [0.906, 8.61, 9.488], [5.994, 8.62, 9.492], [2.681, 6.453, 10.224], [7.77, 6.447, 10.222], [8.291, 9.152, 10.399], [3.205, 9.155, 10.398], [10.038, 6.954, 11.185], [4.973, 6.941, 11.151], [6.727, 7.968, 11.381], [8.871, 0.209, 11.847], [3.782, 0.208, 11.848], [5.583, 9.572, 12.024], [7.227, 6.393, 12.71], [6.129, 10.177, 12.577], [7.966, 8.921, 12.819], [9.572, 0.779, 14.263], [7.172, 6.533, 13.67], [-1.056, 3.889, 5.299], [-1.057, -1.296, 5.299], [-4.282, 1.658, 5.838], [0.807, 1.659, 5.841], [2.461, 2.777, 6.186], [-2.627, 2.775, 6.185], [-0.38, 0.207, 6.643], [4.709, 0.209, 6.644], [1.321, -0.897, 6.901], [1.322, 4.29, 6.901], [3.124, 1.326, 7.609], [-1.962, 1.324, 7.607], [-1.47, 3.831, 7.844], [3.622, 3.832, 7.842], [-4.74, 0.866, 8.516], [0.347, 0.857, 8.521], [-3.02, 4.954, 8.786], [-3.019, -0.231, 8.787], [4.266, 2.378, 9.241], [-0.815, 2.374, 9.239], [-4.185, 3.431, 9.487], [0.911, 3.424, 9.477], [-2.406, 1.263, 10.216], [2.681, 1.264, 10.22], [3.205, 3.969, 10.397], [-1.886, 3.971, 10.397], [4.965, 1.752, 11.16], [-0.129, 1.769, 11.164], [1.639, 2.789, 11.374], [-3.455, 2.774, 11.37], [-1.317, -4.987, 11.847], [2.104, 1.201, 12.696], [-2.975, 1.206, 12.706], [-2.213, 3.718, 12.81], [-2.841, 1.374, 13.655], [-2.308, 3.624, 13.772], [1.631, 7.969, 11.38], [2.882, 8.908, 12.813], [7.547, 8.005, 15.862], [10.741, 9.631, 15.126], [2.779, 8.852, 13.779], [-1.678, 7.178, 15.509], [1.391, 8.753, 15.654], [7.907, 8.831, 13.787], [0.5, -0.782, 12.005], [1.058, -0.144, 12.514], [5.58, 4.372, 12.017], [6.112, 4.953, 12.601], [3.79, -4.961, 11.868], [0.499, 4.408, 11.986], [2.876, 3.729, 12.812], [1.638, 3.444, 15.742], [-4.503, 2.258, 15.145], [-3.537, 2.972, 15.676], [2.789, 3.669, 13.78], [2.078, 6.382, 12.7], [2.207, 6.541, 13.65], [4.453, 0.778, 14.281], [0.725, 4.235, 15.247], [4.479, -4.344, 14.208], [2.197, 1.364, 13.65], [-0.57, -4.573, 14.337], [1.061, 5.052, 12.487]], "held_atoms": [0, 1, 2, 3, 4, 5, 6, 7, 8, 9, 10, 11, 12, 13, 14, 15, 16, 17, 18, 19, 20, 21, 22, 23, 24, 25, 26, 27, 28, 29, 30, 31, 32, 33, 34, 35], "kicked_atoms": [111, 114], "direction_of_the_kick": [0, 0, 1], "moves_of_over_0.2_Å_by_the_end_of_the_trial_at_0.3624_eV": {"Cl 111": [0.21, -0.04, 1.79], "H 114": [0.26, 0.24, 1.56]}}, "run_times": ["r²SCAN relaxation in VASP (136 atoms): 765 s on 32 vCPUs (Intel Xeon).", "single point in VASP (r²SCAN), 8 runs (134 to 136 atoms): 85 to 189 s each on 32 vCPUs (AMD EPYC, Intel Xeon).", "single points of a free atom or molecule in VASP, in several spin states (r²SCAN), 5 runs (2 atoms): 54 to 59 s each on 16 vCPUs (AMD EPYC).", "a leg of a r²SCAN trajectory in VASP, 4 runs (136 atoms): 1,715 to 3,194 s each on 32 vCPUs (AMD EPYC, Intel Xeon).", "single points in VASP (r²SCAN, r²SCAN+rVV10, PBEsol, RPBE), 2 runs (134 to 136 atoms): 134 to 236 s each on 32 vCPUs (AMD EPYC).", "single points of a free atom or molecule in VASP, in several spin states (r²SCAN, r²SCAN+rVV10, PBEsol, RPBE) (2 atoms): 85 s on 16 vCPUs (AMD EPYC).", "r²SCAN single point in VASP, with Bader's charges by critic2 (136 atoms): 158 s on 32 vCPUs (AMD EPYC).", "single points in VASP (r²SCAN, HSE06), 2 runs (134 to 136 atoms): 860 to 944 s each on 32 vCPUs (AMD EPYC).", "single points of a free atom or molecule in VASP, in several spin states (r²SCAN, HSE06) (2 atoms): 86 s on 16 vCPUs (AMD EPYC)."]}